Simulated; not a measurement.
{"series": "The ions of MoF2X, in the gas", "what_changes": "the ligand X", "about": "These values are gathered from the members' own records, and the series may have further members that aren't given here. A pair of members is compared in the methods that have both. The methods disagree on it if two put it in opposite orders, each by more than any stated margin, and it's otherwise too close to tell if one is within that margin. Signs are counted likewise. A percentage is null where the mean size is within the margin. Agreement between methods doesn't show that they're right.", "quantities": [{"quantity": "the vertical ionisation energy, in eV", "methods_and_checks": ["Single points in PySCF, in a triple-zeta basis with diffuse functions (quadruple zeta for CCSD(T)), on ωB97X-D3(BJ) structures, with a shared spin–orbit shift and, unless the value is vertical, zero-point energy. A member may never have been made. The check that follows covers only the members that are marked as within it. On 24 measured vertical ionisation energies of transition metals' compounds (d⁰ and d¹⁰ halides and oxides, metallocenes and two carbonyls), ωB97M-V is off by a mean of 0.22 eV (2.3%), which passes the limit of 5% that was set beforehand, as do its trends."], "members": [{"member": "MoCpF2 (X = Cp)", "note": "The methods disagree on the spin of MoCpF2: the doublet is lower in ωB97M-V, by up to 0.04 eV. The relaxed MoCpF2 is taken as the quartet in every method. ", "ωB97M-V": 7.75, "PBE0-D3(BJ)": 7.72, "r²SCAN-D4": 7.54, "B2GP-PLYP-D3(BJ)": 7.63, "CCSD(T)": 7.73}, {"member": "MoHF2 (X = H)", "ωB97M-V": 9.39, "PBE0-D3(BJ)": 9.42, "r²SCAN-D4": 9.2, "B2GP-PLYP-D3(BJ)": 9.34, "CCSD(T)": 9.35}, {"member": "MoMeF2 (X = Me)", "ωB97M-V": 8.86, "PBE0-D3(BJ)": 8.86, "r²SCAN-D4": 8.62, "B2GP-PLYP-D3(BJ)": 8.8, "CCSD(T)": 8.85}, {"member": "MoF3 (X = F)", "ωB97M-V": 9.95, "PBE0-D3(BJ)": 9.96, "r²SCAN-D4": 9.66, "B2GP-PLYP-D3(BJ)": 9.86, "CCSD(T)": 9.92}, {"member": "MoF2Cl (X = Cl)", "ωB97M-V": 9.68, "PBE0-D3(BJ)": 9.65, "r²SCAN-D4": 9.36, "B2GP-PLYP-D3(BJ)": 9.54, "CCSD(T)": 9.61}, {"member": "MoF2(NH2) (X = NH2, amido)", "ωB97M-V": 8.89, "PBE0-D3(BJ)": 8.89, "r²SCAN-D4": 8.63, "B2GP-PLYP-D3(BJ)": 8.79, "CCSD(T)": 8.85}, {"member": "MoF2(OH) (X = OH, hydroxo)", "ωB97M-V": 9.34, "PBE0-D3(BJ)": 9.34, "r²SCAN-D4": 9.06, "B2GP-PLYP-D3(BJ)": 9.23, "CCSD(T)": 9.3}], "agreement": {"margin": 0.05, "all methods": {"on_each_member's_sign": {"agree": 7, "disagree": 0}, "on_each_pair's_order": {"agree": 19, "disagree": 0, "too_close_to_tell": 2}}, "PBE0-D3(BJ) against ωB97M-V": {"on_each_member's_sign": {"agree": 7, "disagree": 0}, "on_each_pair's_order": {"agree": 19, "disagree": 0, "too_close_to_tell": 2}, "mean_difference": -0.00286, "mean_absolute_difference_as_percent_of_the_mean_size": 0.2, "mean_absolute_difference_in_changes_between_members_as_percent_of_their_mean_size": 3.0}, "r²SCAN-D4 against ωB97M-V": {"on_each_member's_sign": {"agree": 7, "disagree": 0}, "on_each_pair's_order": {"agree": 19, "disagree": 0, "too_close_to_tell": 2}, "mean_difference": -0.256, "mean_absolute_difference_as_percent_of_the_mean_size": 2.8, "mean_absolute_difference_in_changes_between_members_as_percent_of_their_mean_size": 6.8}, "B2GP-PLYP-D3(BJ) against ωB97M-V": {"on_each_member's_sign": {"agree": 7, "disagree": 0}, "on_each_pair's_order": {"agree": 19, "disagree": 0, "too_close_to_tell": 2}, "mean_difference": -0.0957, "mean_absolute_difference_as_percent_of_the_mean_size": 1.0, "mean_absolute_difference_in_changes_between_members_as_percent_of_their_mean_size": 4.7}, "CCSD(T) against ωB97M-V": {"on_each_member's_sign": {"agree": 7, "disagree": 0}, "on_each_pair's_order": {"agree": 19, "disagree": 0, "too_close_to_tell": 2}, "mean_difference": -0.0357, "mean_absolute_difference_as_percent_of_the_mean_size": 0.4, "mean_absolute_difference_in_changes_between_members_as_percent_of_their_mean_size": 2.6}}}, {"quantity": "the adiabatic ionisation energy, in eV", "methods_and_checks": ["Single points in PySCF, in a triple-zeta basis with diffuse functions (quadruple zeta for CCSD(T)), on ωB97X-D3(BJ) structures, with a shared spin–orbit shift and, unless the value is vertical, zero-point energy. A member may never have been made. Each ion has the lowest form that any start reached. Other isomers weren't searched for, and may lie lower. The check that follows covers only the members that are marked as within it. On 23 measured adiabatic ionisation energies of transition metals' compounds (small oxides, carbonyls, Cp compounds and three monofluorides), ωB97M-V is off by a mean of 0.22 eV (2.9%), which passes the limit of 5% that was set beforehand, as do its trends."], "members": [{"member": "MoCpF2 (X = Cp)", "note": "The methods disagree on the spin of MoCpF2: the doublet is lower in ωB97M-V, by up to 0.04 eV. The relaxed MoCpF2 is taken as the quartet in every method. Its own record has more doubts.", "ωB97M-V": 7.09, "PBE0-D3(BJ)": 7.05, "r²SCAN-D4": 6.93, "B2GP-PLYP-D3(BJ)": 7.02, "CCSD(T)": 7.09}, {"member": "MoHF2 (X = H)", "ωB97M-V": 9.03, "PBE0-D3(BJ)": 9.04, "r²SCAN-D4": 8.9, "B2GP-PLYP-D3(BJ)": 8.98, "CCSD(T)": 9.0}, {"member": "MoMeF2 (X = Me)", "ωB97M-V": 8.49, "PBE0-D3(BJ)": 8.47, "r²SCAN-D4": 8.3, "B2GP-PLYP-D3(BJ)": 8.43, "CCSD(T)": 8.48}, {"member": "MoF3 (X = F)", "ωB97M-V": 9.54, "PBE0-D3(BJ)": 9.53, "r²SCAN-D4": 9.31, "B2GP-PLYP-D3(BJ)": 9.49, "CCSD(T)": 9.55}, {"member": "MoF2Cl (X = Cl)", "ωB97M-V": 9.28, "PBE0-D3(BJ)": 9.24, "r²SCAN-D4": 9.04, "B2GP-PLYP-D3(BJ)": 9.18, "CCSD(T)": 9.25}, {"member": "MoF2(NH2) (X = NH2, amido)", "ωB97M-V": 8.42, "PBE0-D3(BJ)": 8.38, "r²SCAN-D4": 8.21, "B2GP-PLYP-D3(BJ)": 8.4, "CCSD(T)": 8.41}, {"member": "MoF2(OH) (X = OH, hydroxo)", "ωB97M-V": 8.68, "PBE0-D3(BJ)": 8.68, "r²SCAN-D4": 8.51, "B2GP-PLYP-D3(BJ)": 8.62, "CCSD(T)": 8.69}], "agreement": {"margin": 0.05, "all methods": {"on_each_member's_sign": {"agree": 7, "disagree": 0}, "on_each_pair's_order": {"agree": 20, "disagree": 0, "too_close_to_tell": 1}}, "PBE0-D3(BJ) against ωB97M-V": {"on_each_member's_sign": {"agree": 7, "disagree": 0}, "on_each_pair's_order": {"agree": 21, "disagree": 0}, "mean_difference": -0.02, "mean_absolute_difference_as_percent_of_the_mean_size": 0.3, "mean_absolute_difference_in_changes_between_members_as_percent_of_their_mean_size": 2.7}, "r²SCAN-D4 against ωB97M-V": {"on_each_member's_sign": {"agree": 7, "disagree": 0}, "on_each_pair's_order": {"agree": 21, "disagree": 0}, "mean_difference": -0.19, "mean_absolute_difference_as_percent_of_the_mean_size": 2.2, "mean_absolute_difference_in_changes_between_members_as_percent_of_their_mean_size": 5.3}, "B2GP-PLYP-D3(BJ) against ωB97M-V": {"on_each_member's_sign": {"agree": 7, "disagree": 0}, "on_each_pair's_order": {"agree": 20, "disagree": 0, "too_close_to_tell": 1}, "mean_difference": -0.0586, "mean_absolute_difference_as_percent_of_the_mean_size": 0.7, "mean_absolute_difference_in_changes_between_members_as_percent_of_their_mean_size": 3.0}, "CCSD(T) against ωB97M-V": {"on_each_member's_sign": {"agree": 7, "disagree": 0}, "on_each_pair's_order": {"agree": 21, "disagree": 0}, "mean_difference": -0.00857, "mean_absolute_difference_as_percent_of_the_mean_size": 0.2, "mean_absolute_difference_in_changes_between_members_as_percent_of_their_mean_size": 2.2}}}, {"quantity": "the adiabatic electron affinity, in eV", "methods_and_checks": ["Single points in PySCF, in a triple-zeta basis with diffuse functions (quadruple zeta for CCSD(T)), on ωB97X-D3(BJ) structures, with a shared spin–orbit shift and, unless the value is vertical, zero-point energy. A member may never have been made. Each ion has the lowest form that any start reached. Other isomers weren't searched for, and may lie lower. The check that follows covers only the members that are marked as within it. On 36 measured adiabatic electron affinities of transition metals' compounds (mostly oxides and carbonyls, with only two halides), ωB97M-V is off by a mean of 0.20 eV (9.8%), which passes the limit of 12% that was set beforehand, as do its trends."], "members": [{"member": "MoCpF2 (X = Cp)", "note": "The methods disagree on the spin of MoCpF2: the doublet is lower in ωB97M-V, by up to 0.04 eV. The relaxed MoCpF2 is taken as the quartet in every method. ", "ωB97M-V": 1.33, "PBE0-D3(BJ)": 1.2, "r²SCAN-D4": 1.22, "B2GP-PLYP-D3(BJ)": 1.34, "CCSD(T)": 1.42}, {"member": "MoHF2 (X = H)", "ωB97M-V": 1.33, "PBE0-D3(BJ)": 1.33, "r²SCAN-D4": 1.3, "B2GP-PLYP-D3(BJ)": 1.33, "CCSD(T)": 1.4}, {"member": "MoMeF2 (X = Me)", "ωB97M-V": 1.03, "PBE0-D3(BJ)": 1.01, "r²SCAN-D4": 0.98, "B2GP-PLYP-D3(BJ)": 1.04, "CCSD(T)": 1.11}, {"member": "MoF3 (X = F)", "note": "The triplet of MoF3⁻ lies too close to its quintet to be sure of its spin.", "ωB97M-V": 1.19, "PBE0-D3(BJ)": 1.2, "r²SCAN-D4": 1.17, "B2GP-PLYP-D3(BJ)": 1.22, "CCSD(T)": 1.28}, {"member": "MoF2Cl (X = Cl)", "ωB97M-V": 1.69, "PBE0-D3(BJ)": 1.65, "r²SCAN-D4": 1.61, "B2GP-PLYP-D3(BJ)": 1.68, "CCSD(T)": 1.74}, {"member": "MoF2(NH2) (X = NH2, amido)", "note": "The quintet of MoF2(NH2)⁻ lies too close to its triplet to be sure of its spin. In the reference determinant of B2GP-PLYP-D3(BJ), MoF2(NH2)⁻ is a mixture of spins (⟨S²⟩ is 2.24, against 2.00 for a pure triplet), which makes B2GP-PLYP-D3(BJ) less sure.", "ωB97M-V": 0.76, "PBE0-D3(BJ)": 0.62, "r²SCAN-D4": 0.65, "B2GP-PLYP-D3(BJ)": 0.75, "CCSD(T)": 0.83}, {"member": "MoF2(OH) (X = OH, hydroxo)", "note": "The methods disagree on the spin of MoF2(OH)⁻: the quintet is lower in PBE0-D3(BJ) and r²SCAN-D4, by up to 0.08 eV. The relaxed MoF2(OH)⁻ is taken as the triplet in every method. In the reference determinant of B2GP-PLYP-D3(BJ), MoF2(OH)⁻ is a mixture of spins (⟨S²⟩ is 2.17, against 2.00 for a pure triplet), which makes B2GP-PLYP-D3(BJ) less sure.", "ωB97M-V": 0.97, "PBE0-D3(BJ)": 0.83, "r²SCAN-D4": 0.87, "B2GP-PLYP-D3(BJ)": 0.96, "CCSD(T)": 1.04}], "agreement": {"margin": 0.05, "all methods": {"on_each_member's_sign": {"agree": 7, "disagree": 0}, "on_each_pair's_order": {"agree": 19, "disagree": 0, "too_close_to_tell": 2}}, "PBE0-D3(BJ) against ωB97M-V": {"on_each_member's_sign": {"agree": 7, "disagree": 0}, "on_each_pair's_order": {"agree": 19, "disagree": 0, "too_close_to_tell": 2}, "mean_difference": -0.0657, "mean_absolute_difference_as_percent_of_the_mean_size": 5.8, "mean_absolute_difference_in_changes_between_members_as_percent_of_their_mean_size": 22.0}, "r²SCAN-D4 against ωB97M-V": {"on_each_member's_sign": {"agree": 7, "disagree": 0}, "on_each_pair's_order": {"agree": 19, "disagree": 0, "too_close_to_tell": 2}, "mean_difference": -0.0714, "mean_absolute_difference_as_percent_of_the_mean_size": 6.0, "mean_absolute_difference_in_changes_between_members_as_percent_of_their_mean_size": 12.6}, "B2GP-PLYP-D3(BJ) against ωB97M-V": {"on_each_member's_sign": {"agree": 7, "disagree": 0}, "on_each_pair's_order": {"agree": 20, "disagree": 0, "too_close_to_tell": 1}, "mean_difference": 0.00286, "mean_absolute_difference_as_percent_of_the_mean_size": 1.0, "mean_absolute_difference_in_changes_between_members_as_percent_of_their_mean_size": 4.7}, "CCSD(T) against ωB97M-V": {"on_each_member's_sign": {"agree": 7, "disagree": 0}, "on_each_pair's_order": {"agree": 20, "disagree": 0, "too_close_to_tell": 1}, "mean_difference": 0.0743, "mean_absolute_difference_as_percent_of_the_mean_size": 6.3, "mean_absolute_difference_in_changes_between_members_as_percent_of_their_mean_size": 4.5}}}, {"quantity": "the peak of the total cross section for ionisation by electrons, in Å²", "methods_and_checks": ["The binary-encounter-Bethe (BEB) model, on PySCF's Hartree–Fock orbitals with its threshold moved to DFT's ionisation energy, or on G₀W₀'s levels from ωB97X-D3(BJ). Both have core potentials beyond Ne. On 1 measured peak cross section of a transition metal's compound, BEB on Hartree–Fock's levels is off by 0.30 Å² (2.0%), but that is too few to judge."], "members": [{"member": "MoCpF2 (X = Cp)", "note": "The methods disagree on the spin of MoCpF2: the doublet is lower in ωB97M-V, by up to 0.04 eV. The relaxed MoCpF2 is taken as the quartet in every method. ", "BEB on Hartree–Fock's levels": 15.7, "BEB on G₀W₀'s levels": 18.8}, {"member": "MoHF2 (X = H)", "BEB on Hartree–Fock's levels": 6.55, "BEB on G₀W₀'s levels": 7.86}, {"member": "MoMeF2 (X = Me)", "BEB on Hartree–Fock's levels": 9.04, "BEB on G₀W₀'s levels": 10.7}, {"member": "MoF3 (X = F)", "BEB on Hartree–Fock's levels": 6.95, "BEB on G₀W₀'s levels": 8.33}, {"member": "MoF2Cl (X = Cl)", "BEB on Hartree–Fock's levels": 8.72, "BEB on G₀W₀'s levels": 10.4}, {"member": "MoF2(NH2) (X = NH2, amido)", "BEB on Hartree–Fock's levels": 8.55, "BEB on G₀W₀'s levels": 10.3}, {"member": "MoF2(OH) (X = OH, hydroxo)", "BEB on Hartree–Fock's levels": 7.91, "BEB on G₀W₀'s levels": 9.41}], "agreement": {"BEB on G₀W₀'s levels against BEB on Hartree–Fock's levels": {"on_each_member's_sign": {"agree": 7, "disagree": 0}, "on_each_pair's_order": {"agree": 21, "disagree": 0}, "mean_difference": 1.77, "mean_absolute_difference_as_percent_of_the_mean_size": 19.5, "mean_absolute_difference_in_changes_between_members_as_percent_of_their_mean_size": 19.4}}}, {"quantity": "the mean static electronic polarisability, in Å³", "methods_and_checks": ["ωB97M-V without its VV10 term, in PySCF, with all electrons in x2c-TZVPPall and diffuse functions. The polarisability is the electronic part alone, from the dipole in small static fields. The check that follows covers only the members that are marked as within it. On 16 measured polarisabilities (of hydrides, halides, three metallocenes and OsO4), ωB97M-V is off by a mean of 0.31 Å³ (3.6%), which passes the limit of 6% that was set beforehand, as do its trends."], "members": [{"member": "MoCpF2 (X = Cp)", "note": "The methods disagree on the spin of MoCpF2: the doublet is lower in ωB97M-V, by up to 0.04 eV. The relaxed MoCpF2 is taken as the quartet in every method. ", "ωB97M-V": 12.8}, {"member": "MoHF2 (X = H)", "ωB97M-V": 6.11}, {"member": "MoMeF2 (X = Me)", "ωB97M-V": 7.93}, {"member": "MoF3 (X = F)", "ωB97M-V": 5.41}, {"member": "MoF2Cl (X = Cl)", "ωB97M-V": 7.6}, {"member": "MoF2(NH2) (X = NH2, amido)", "ωB97M-V": 7.15}, {"member": "MoF2(OH) (X = OH, hydroxo)", "ωB97M-V": 6.25}]}]}